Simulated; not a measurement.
{"material": "amorphous GeSiO₄ on 4H-SiC", "family": "amorphous insulators on GaN and silicon carbide", "design": {"channel": "4H-SiC", "host": "Ge", "guest": "Si", "share": 0.5, "nitrogen": 0}, "what": "one periodic stack of amorphous GeSiO₄ and 4H-SiC(0001), with two interfaces", "formula": "C120Ge18H24O84Si138", "method": "Quenched from the melt with the learned potential PET-MAD, and partly relaxed in r²SCAN with the channel's inner planes held. The barriers use this stack's line-up, HSE06 edges for the channel, and dielectric-dependent PBE0 edges for the vibrating glass. The channel is two mirrored halves, whose backs are capped with hydrogen and face each other across a gap.", "check_against_measurements": {"summary": "Barriers for holes were compared with 18 photoemission values from three groups, mostly of simple oxides on GaN. A change of insulator within one group's values was 0.63 eV off, against 1.03 eV for predicting no change, but among the metal oxides alone it was hardly better than predicting no change. Barriers for electrons failed the same check (1.6 eV off, no better than no change), and oxynitrides, the interface's own dipole and the other properties are unchecked.", "properties": {"barrier for holes": {"bar": "missed, with an error in a change of 0.63 eV, where 0.5 was allowed and predicting no change gives 1.03", "least_change_taken_as_resolved": "0.65 eV"}}, "failed": {"barrier for electrons": "an error in a change of 1.63 eV, against a bar of 0.50 and 1.60 for predicting no change"}}, "known_limit": "Against 12 measured cases on GaN and SiC, ten of this method's conduction edges were within about 0.8 eV, as often high as low. MgO's was about 3 eV too low, and that of an oxide of Al and Ti 1.5 eV too high. So a change in the barrier for electrons between insulators was no better than predicting none.", "caveats": ["By our own rule, a cell is partly crystallised if its cations' strongest Bragg peak is over half a perfect crystal's. Glassy ones have 0.15 to 0.4 of it, and some lie between.", "The hybrid's gaps of these glasses can miss those of real films by about 2 eV either way. Silica's is 9.9 eV against a measured 8.9 (Afanas'ev and Stesmans, 2000), and MgO's barriers on GaN are 2.3 eV for holes and 0.1 for electrons, against a measured 1.2 and 2.8 (Supardan and colleagues, 2019)."], "against_photoemission": "This very pair wasn't compared. In the check's SiO₂ on 4H-SiC, the insulator's conduction edge over the channel's valence edge is 0.13 eV above one group's measured value, and the barrier for holes is 0.88 eV above one group's measured value. This design may miss by another amount.", "quench_ps": 13.8, "partly_crystallised": false, "strongest_bragg_peak_of_the_cations": 0.219, "barriers_ev": {"electrons": 0.777, "holes": 4.301}, "r2scan_gap_at_one_k_point_ev": 1.149, "largest_force_left_ev_angstrom": 0.038, "structure_from_learned_potential": {"lattice_angstrom": [[9.228, 5.328, 0.0], [-9.228, 5.328, 0.0], [0.0, 0.0, 47.5]], "sites_fractional": [["Si", 0.001, 0.5068, 0.5767], ["Si", 0.1654, 0.8346, 0.5752], ["Si", 0.9945, 0.9959, 0.5773], ["Si", 0.1652, 0.3348, 0.5758], ["Si", 0.3313, 0.6619, 0.5779], ["Si", 0.3311, 0.1666, 0.5764], ["Si", 0.4977, 0.5045, 0.5749], ["Si", 0.6634, 0.8424, 0.5778], ["Si", 0.4954, 0.9999, 0.5762], ["Si", 0.6668, 0.3365, 0.5768], ["Si", 0.8287, 0.6653, 0.577], ["Si", 0.8411, 0.174, 0.5787], ["C", 0.1687, 0.6691, 0.5638], ["C", 0.3318, 0.0022, 0.5621], ["C", 0.1633, 0.165, 0.5643], ["C", 0.3301, 0.4992, 0.5624], ["C", 0.495, 0.8327, 0.5639], ["C", 0.4984, 0.3347, 0.5639], ["C", 0.6664, 0.6739, 0.5639], ["C", 0.8329, 0.0043, 0.5642], ["C", 0.6681, 0.1674, 0.5655], ["C", 0.8324, 0.5016, 0.5632], ["C", 0.9967, 0.8314, 0.5638], ["C", 0.0002, 0.3386, 0.5635], ["Si", 0.1674, 0.6669, 0.5239], ["Si", 0.3332, 0.0003, 0.5232], ["Si", 0.166, 0.166, 0.5241], ["Si", 0.3325, 0.5, 0.5234], ["Si", 0.4988, 0.8328, 0.5241], ["Si", 0.4996, 0.3332, 0.5239], ["Si", 0.667, 0.6687, 0.5241], ["Si", 0.8331, 0.0008, 0.5243], ["Si", 0.6674, 0.1667, 0.5246], ["Si", 0.8332, 0.5003, 0.5238], ["Si", 0.9991, 0.8328, 0.5239], ["Si", 0.9996, 0.3342, 0.5239], ["C", 0.1667, 0.5, 0.5108], ["C", 0.3333, 0.8333, 0.5108], ["C", 0.1667, 1.0, 0.5108], ["C", 0.3333, 0.3333, 0.5108], ["C", 0.5, 0.6667, 0.5108], ["C", 0.5, 0.1667, 0.5108], ["C", 0.6667, 0.5, 0.5108], ["C", 0.8333, 0.8333, 0.5108], ["C", 0.6667, 1.0, 0.5108], ["C", 0.8333, 0.3333, 0.5108], ["C", 0.0, 0.6667, 0.5108], ["C", 0.0, 0.1667, 0.5108], ["Si", 0.1667, 0.5, 0.4709], ["Si", 0.3333, 0.8333, 0.4709], ["Si", 0.1667, 1.0, 0.4709], ["Si", 0.3333, 0.3333, 0.4709], ["Si", 0.5, 0.6667, 0.4709], ["Si", 0.5, 0.1667, 0.4709], ["Si", 0.6667, 0.5, 0.4709], ["Si", 0.8333, 0.8333, 0.4709], ["Si", 0.6667, 1.0, 0.4709], ["Si", 0.8333, 0.3333, 0.4709], ["Si", 0.0, 0.6667, 0.4709], ["Si", 0.0, 0.1667, 0.4709], ["C", 0.1667, 0.6667, 0.4576], ["C", 0.3333, 0.0, 0.4576], ["C", 0.1667, 0.1667, 0.4576], ["C", 0.3333, 0.5, 0.4576], ["C", 0.5, 0.8333, 0.4576], ["C", 0.5, 0.3333, 0.4576], ["C", 0.6667, 0.6667, 0.4576], ["C", 0.8333, 0.0, 0.4576], ["C", 0.6667, 0.1667, 0.4576], ["C", 0.8333, 0.5, 0.4576], ["C", 0.0, 0.8333, 0.4576], ["C", 0.0, 0.3333, 0.4576], ["Si", 0.1667, 0.6667, 0.4179], ["Si", 0.3333, 0.0, 0.4179], ["Si", 0.1667, 0.1667, 0.4179], ["Si", 0.3333, 0.5, 0.4179], ["Si", 0.5, 0.8333, 0.4179], ["Si", 0.5, 0.3333, 0.4179], ["Si", 0.6667, 0.6667, 0.4179], ["Si", 0.8333, 0.0, 0.4179], ["Si", 0.6667, 0.1667, 0.4179], ["Si", 0.8333, 0.5, 0.4179], ["Si", 0.0, 0.8333, 0.4179], ["Si", 0.0, 0.3333, 0.4179], ["C", 1.0, 0.5, 0.4048], ["C", 0.1667, 0.8333, 0.4048], ["C", 0.0, 0.0, 0.4048], ["C", 0.1667, 0.3333, 0.4048], ["C", 0.3333, 0.6667, 0.4048], ["C", 0.3333, 0.1667, 0.4048], ["C", 0.5, 0.5, 0.4048], ["C", 0.6667, 0.8333, 0.4048], ["C", 0.5, 1.0, 0.4048], ["C", 0.6667, 0.3333, 0.4048], ["C", 0.8333, 0.6667, 0.4048], ["C", 0.8333, 0.1667, 0.4048], ["Si", 1.0, 0.5, 0.3649], ["Si", 0.1667, 0.8333, 0.3649], ["Si", 0.0, 0.0, 0.3649], ["Si", 0.1667, 0.3333, 0.3649], ["Si", 0.3333, 0.6667, 0.3649], ["Si", 0.3333, 0.1667, 0.3649], ["Si", 0.5, 0.5, 0.3649], ["Si", 0.6667, 0.8333, 0.3649], ["Si", 0.5, 1.0, 0.3649], ["Si", 0.6667, 0.3333, 0.3649], ["Si", 0.8333, 0.6667, 0.3649], ["Si", 0.8333, 0.1667, 0.3649], ["C", 0.1667, 0.6667, 0.3516], ["C", 0.3333, 0.0, 0.3516], ["C", 0.1667, 0.1667, 0.3516], ["C", 0.3333, 0.5, 0.3516], ["C", 0.5, 0.8333, 0.3516], ["C", 0.5, 0.3333, 0.3516], ["C", 0.6667, 0.6667, 0.3516], ["C", 0.8333, 0.0, 0.3516], ["C", 0.6667, 0.1667, 0.3516], ["C", 0.8333, 0.5, 0.3516], ["C", 0.0, 0.8333, 0.3516], ["C", 0.0, 0.3333, 0.3516], ["H", 0.1667, 0.6667, 0.3291], ["H", 0.3333, 0.0, 0.3291], ["H", 0.1667, 0.1667, 0.3291], ["H", 0.3333, 0.5, 0.3291], ["H", 0.5, 0.8333, 0.3291], ["H", 0.5, 0.3333, 0.3291], ["H", 0.6667, 0.6667, 0.3291], ["H", 0.8333, 0.0, 0.3291], ["H", 0.6667, 0.1667, 0.3291], ["H", 0.8333, 0.5, 0.3291], ["H", 0.0, 0.8333, 0.3291], ["H", 0.0, 0.3333, 0.3291], ["Si", 0.9933, 0.4996, 0.9992], ["Si", 0.1718, 0.8389, 0.9995], ["Si", 0.0039, 0.0014, 0.0], ["Si", 0.1746, 0.3401, 0.9977], ["Si", 0.3333, 0.6639, 0.0003], ["Si", 0.3437, 0.1751, 0.9994], ["Si", 0.5066, 0.5001, 0.0007], ["Si", 0.6705, 0.8351, 0.9996], ["Si", 0.4968, 0.9944, 0.999], ["Si", 0.6657, 0.3308, 0.0025], ["Si", 0.8354, 0.6674, 0.001], ["Si", 0.8361, 0.1653, 0.9988], ["C", 0.1659, 0.6671, 0.0123], ["C", 0.3368, 0.0035, 0.0132], ["C", 0.1709, 0.1707, 0.0115], ["C", 0.3375, 0.5005, 0.0133], ["C", 0.5012, 0.8314, 0.0127], ["C", 0.5034, 0.3357, 0.0154], ["C", 0.6697, 0.6701, 0.0134], ["C", 0.8364, 0.0009, 0.0134], ["C", 0.6674, 0.1616, 0.0124], ["C", 0.8323, 0.4999, 0.0147], ["C", 0.0042, 0.8356, 0.0131], ["C", 0.003, 0.335, 0.0113], ["Si", 0.1662, 0.6667, 0.0525], ["Si", 0.3341, 0.0009, 0.0527], ["Si", 0.1675, 0.1679, 0.0522], ["Si", 0.3337, 0.4997, 0.0529], ["Si", 0.5003, 0.833, 0.0527], ["Si", 0.5002, 0.3337, 0.0538], ["Si", 0.667, 0.6673, 0.053], ["Si", 0.8337, 0.0002, 0.0529], ["Si", 0.6666, 0.165, 0.0526], ["Si", 0.8333, 0.5002, 0.0535], ["Si", 0.0011, 0.8339, 0.0529], ["Si", 0.0007, 0.3335, 0.0521], ["C", 0.1667, 0.5, 0.0661], ["C", 0.3333, 0.8333, 0.0661], ["C", 0.1667, 1.0, 0.0661], ["C", 0.3333, 0.3333, 0.0661], ["C", 0.5, 0.6667, 0.0661], ["C", 0.5, 0.1667, 0.0661], ["C", 0.6667, 0.5, 0.0661], ["C", 0.8333, 0.8333, 0.0661], ["C", 0.6667, 1.0, 0.0661], ["C", 0.8333, 0.3333, 0.0661], ["C", 0.0, 0.6667, 0.0661], ["C", 0.0, 0.1667, 0.0661], ["Si", 0.1667, 0.5, 0.106], ["Si", 0.3333, 0.8333, 0.106], ["Si", 0.1667, 1.0, 0.106], ["Si", 0.3333, 0.3333, 0.106], ["Si", 0.5, 0.6667, 0.106], ["Si", 0.5, 0.1667, 0.106], ["Si", 0.6667, 0.5, 0.106], ["Si", 0.8333, 0.8333, 0.106], ["Si", 0.6667, 1.0, 0.106], ["Si", 0.8333, 0.3333, 0.106], ["Si", 0.0, 0.6667, 0.106], ["Si", 0.0, 0.1667, 0.106], ["C", 0.1667, 0.6667, 0.1193], ["C", 0.3333, 0.0, 0.1193], ["C", 0.1667, 0.1667, 0.1193], ["C", 0.3333, 0.5, 0.1193], ["C", 0.5, 0.8333, 0.1193], ["C", 0.5, 0.3333, 0.1193], ["C", 0.6667, 0.6667, 0.1193], ["C", 0.8333, 0.0, 0.1193], ["C", 0.6667, 0.1667, 0.1193], ["C", 0.8333, 0.5, 0.1193], ["C", 0.0, 0.8333, 0.1193], ["C", 0.0, 0.3333, 0.1193], ["Si", 0.1667, 0.6667, 0.159], ["Si", 0.3333, 0.0, 0.159], ["Si", 0.1667, 0.1667, 0.159], ["Si", 0.3333, 0.5, 0.159], ["Si", 0.5, 0.8333, 0.159], ["Si", 0.5, 0.3333, 0.159], ["Si", 0.6667, 0.6667, 0.159], ["Si", 0.8333, 0.0, 0.159], ["Si", 0.6667, 0.1667, 0.159], ["Si", 0.8333, 0.5, 0.159], ["Si", 0.0, 0.8333, 0.159], ["Si", 0.0, 0.3333, 0.159], ["C", 1.0, 0.5, 0.1722], ["C", 0.1667, 0.8333, 0.1722], ["C", 0.0, 0.0, 0.1722], ["C", 0.1667, 0.3333, 0.1722], ["C", 0.3333, 0.6667, 0.1722], ["C", 0.3333, 0.1667, 0.1722], ["C", 0.5, 0.5, 0.1722], ["C", 0.6667, 0.8333, 0.1722], ["C", 0.5, 1.0, 0.1722], ["C", 0.6667, 0.3333, 0.1722], ["C", 0.8333, 0.6667, 0.1722], ["C", 0.8333, 0.1667, 0.1722], ["Si", 1.0, 0.5, 0.212], ["Si", 0.1667, 0.8333, 0.212], ["Si", 0.0, 0.0, 0.212], ["Si", 0.1667, 0.3333, 0.212], ["Si", 0.3333, 0.6667, 0.212], ["Si", 0.3333, 0.1667, 0.212], ["Si", 0.5, 0.5, 0.212], ["Si", 0.6667, 0.8333, 0.212], ["Si", 0.5, 1.0, 0.212], ["Si", 0.6667, 0.3333, 0.212], ["Si", 0.8333, 0.6667, 0.212], ["Si", 0.8333, 0.1667, 0.212], ["C", 0.1667, 0.6667, 0.2253], ["C", 0.3333, 0.0, 0.2253], ["C", 0.1667, 0.1667, 0.2253], ["C", 0.3333, 0.5, 0.2253], ["C", 0.5, 0.8333, 0.2253], ["C", 0.5, 0.3333, 0.2253], ["C", 0.6667, 0.6667, 0.2253], ["C", 0.8333, 0.0, 0.2253], ["C", 0.6667, 0.1667, 0.2253], ["C", 0.8333, 0.5, 0.2253], ["C", 0.0, 0.8333, 0.2253], ["C", 0.0, 0.3333, 0.2253], ["H", 0.1667, 0.6667, 0.2478], ["H", 0.3333, 0.0, 0.2478], ["H", 0.1667, 0.1667, 0.2478], ["H", 0.3333, 0.5, 0.2478], ["H", 0.5, 0.8333, 0.2478], ["H", 0.5, 0.3333, 0.2478], ["H", 0.6667, 0.6667, 0.2478], ["H", 0.8333, 0.0, 0.2478], ["H", 0.6667, 0.1667, 0.2478], ["H", 0.8333, 0.5, 0.2478], ["H", 0.0, 0.8333, 0.2478], ["H", 0.0, 0.3333, 0.2478], ["O", 0.3661, 0.7867, 0.7424], ["Si", 0.9563, 0.9791, 0.6451], ["Si", 0.4381, 0.0729, 0.8479], ["O", 0.8431, 0.3818, 0.7755], ["Si", 0.6373, 0.8825, 0.6457], ["O", 0.1795, 0.852, 0.6098], ["O", 0.1268, 0.2849, 0.7111], ["O", 0.0168, 0.9788, 0.8588], ["O", 0.3035, 0.0421, 0.826], ["O", 0.1565, 0.355, 0.7986], ["O", 0.1596, 0.333, 0.61], ["Ge", 0.1359, 0.8334, 0.674], ["O", 0.659, 0.3257, 0.9687], ["O", 0.2215, 0.5071, 0.848], ["Si", 0.5417, 0.421, 0.734], ["Ge", 0.7682, 0.1721, 0.8446], ["Ge", 0.0228, 0.3142, 0.7353], ["O", 0.5849, 0.0827, 0.7601], ["O", 0.4659, 0.5169, 0.8189], ["Si", 0.0982, 0.9066, 0.7385], ["O", 0.2492, 0.9497, 0.756], ["O", 0.685, 0.8492, 0.9644], ["O", 0.3663, 0.3225, 0.7421], ["O", 0.4057, 0.5608, 0.9229], ["O", 0.6867, 0.7414, 0.7883], ["Ge", 0.461, 0.3684, 0.6736], ["O", 0.0105, 0.5287, 0.6106], ["O", 0.3237, 0.6503, 0.966], ["O", 0.1739, 0.0902, 0.909], ["O", 0.0588, 0.0562, 0.8038], ["O", 0.1421, 0.5043, 0.9223], ["Si", 0.5433, 0.8656, 0.8569], ["O", 0.6068, 0.5128, 0.6533], ["Ge", 0.0013, 0.1818, 0.7957], ["O", 0.8383, 0.1487, 0.964], ["O", 0.4928, 0.7474, 0.882], ["O", 0.8776, 0.0206, 0.9132], ["O", 0.6992, 0.455, 0.9253], ["O", 0.0295, 0.8943, 0.6593], ["O", 0.4302, 0.3146, 0.9162], ["Ge", 0.8438, 0.9971, 0.9503], ["O", 0.2811, 0.7826, 0.9204], ["Si", 0.3218, 0.9935, 0.622], ["Ge", 0.047, 0.4811, 0.8536], ["Ge", 0.5356, 0.3593, 0.9476], ["O", 0.6083, 0.009, 0.6591], ["O", 0.1337, 0.6815, 0.6602], ["O", 0.9948, 0.999, 0.9653], ["O", 0.1107, 0.8223, 0.7099], ["Si", 0.027, 0.2693, 0.6328], ["O", 0.839, 0.6692, 0.967], ["O", 0.496, 0.5138, 0.6085], ["O", 0.9765, 0.976, 0.6111], ["Si", 0.0139, 0.5307, 0.645], ["O", 0.5423, 0.4796, 0.7032], ["O", 0.6521, 0.8729, 0.6113], ["O", 0.3163, 0.9695, 0.6569], ["Ge", 0.4169, 0.5684, 0.6351], ["O", 0.3356, 0.419, 0.6573], ["O", 0.9643, 0.493, 0.9655], ["O", 0.3864, 0.6447, 0.7853], ["O", 0.1208, 0.0619, 0.73], ["Ge", 0.5049, 0.0784, 0.6742], ["O", 0.7046, 0.727, 0.9094], ["Ge", 0.2508, 0.641, 0.7639], ["Si", 0.5281, 0.6779, 0.8038], ["O", 0.6084, 0.3135, 0.7342], ["O", 0.1972, 0.3684, 0.963], ["O", 0.7005, 0.0089, 0.8635], ["O", 0.384, 0.0479, 0.9241], ["O", 0.8514, 0.621, 0.7925], ["O", 0.5472, 0.2505, 0.6645], ["O", 0.4674, 0.9974, 0.6106], ["Si", 0.1295, 0.6415, 0.9104], ["O", 0.3287, 0.6394, 0.6121], ["O", 0.5537, 0.796, 0.8277], ["O", 0.4435, 0.0163, 0.7075], ["O", 0.2443, 0.2588, 0.8461], ["O", 0.1012, 0.624, 0.8766], ["O", 0.1549, 0.4933, 0.7422], ["Si", 0.7854, 0.6886, 0.7705], ["O", 0.934, 0.8079, 0.7526], ["O", 0.0325, 0.1496, 0.6525], ["O", 0.1895, 0.857, 0.965], ["O", 0.324, 0.1399, 0.6113], ["Ge", 0.1651, 0.081, 0.8336], ["O", 0.8457, 0.1523, 0.8137], ["Si", 0.3296, 0.9093, 0.9442], ["O", 0.3723, 0.2018, 0.9661], ["Ge", 0.4153, 0.969, 0.7432], ["O", 0.4236, 0.917, 0.8544], ["O", 0.6073, 0.1802, 0.8373], ["O", 0.5093, 0.7258, 0.6556], ["Ge", 0.8574, 0.548, 0.9446], ["O", 0.3126, 0.2107, 0.6905], ["Ge", 0.0092, 0.0153, 0.8938], ["Si", 0.349, 0.1511, 0.9058], ["O", 0.4702, 0.961, 0.9649], ["O", 0.399, 0.1426, 0.8741], ["O", 0.8596, 0.5022, 0.6561], ["Ge", 0.2803, 0.4139, 0.8268], ["O", 0.9943, 0.6562, 0.921], ["O", 0.6572, 0.5622, 0.7517], ["O", 0.8506, 0.2813, 0.7237], ["O", 0.8203, 0.6536, 0.6113], ["Ge", 0.7294, 0.497, 0.6333], ["Si", 0.2355, 0.224, 0.7188], ["Si", 0.2664, 0.5158, 0.9437], ["O", 0.9097, 0.3068, 0.8652], ["Ge", 0.7226, 0.2622, 0.7497], ["O", 0.7924, 0.9079, 0.6564], ["Si", 0.9412, 0.5354, 0.7925], ["Si", 0.5446, 0.6787, 0.9064], ["O", 0.1054, 0.6444, 0.7808], ["O", 0.0407, 0.3984, 0.6528], ["O", 0.9578, 0.1736, 0.7606], ["O", 0.877, 0.1941, 0.613], ["O", 0.5182, 0.4954, 0.9667], ["O", 0.957, 0.4981, 0.8247], ["O", 0.6719, 0.3457, 0.6109]]}, "structure_after_r2scan": {"lattice_angstrom": [[9.228, 5.328, 0.0], [-9.228, 5.328, 0.0], [0.0, 0.0, 47.5]], "sites_fractional": [["Si", 0.0001, 0.5043, 0.5765], ["Si", 0.1643, 0.8323, 0.5752], ["Si", 0.9939, 0.9939, 0.5772], ["Si", 0.1643, 0.3325, 0.5758], ["Si", 0.3304, 0.6597, 0.5779], ["Si", 0.3305, 0.1649, 0.5765], ["Si", 0.4973, 0.5023, 0.5751], ["Si", 0.6627, 0.8396, 0.5778], ["Si", 0.4953, 0.9982, 0.5763], ["Si", 0.6661, 0.3345, 0.5769], ["Si", 0.828, 0.6635, 0.5771], ["Si", 0.8398, 0.1715, 0.5784], ["C", 0.1678, 0.6673, 0.5639], ["C", 0.3314, 0.0004, 0.5623], ["C", 0.1627, 0.1633, 0.5644], ["C", 0.3297, 0.4971, 0.5626], ["C", 0.4945, 0.831, 0.5641], ["C", 0.498, 0.3329, 0.564], ["C", 0.6657, 0.6717, 0.5641], ["C", 0.8321, 0.0019, 0.5643], ["C", 0.6673, 0.1657, 0.5656], ["C", 0.8317, 0.4998, 0.5633], ["C", 0.9961, 0.8298, 0.5638], ["C", 0.9997, 0.3368, 0.5635], ["Si", 0.1674, 0.6667, 0.524], ["Si", 0.333, 0.0, 0.5233], ["Si", 0.1659, 0.1657, 0.5241], ["Si", 0.3324, 0.4996, 0.5235], ["Si", 0.4986, 0.8324, 0.5242], ["Si", 0.4994, 0.3329, 0.524], ["Si", 0.6669, 0.6684, 0.5242], ["Si", 0.833, 0.0004, 0.5243], ["Si", 0.6673, 0.1664, 0.5246], ["Si", 0.8331, 0.5, 0.5239], ["Si", 0.9989, 0.8324, 0.5239], ["Si", 0.9996, 0.3339, 0.5239], ["C", 0.1667, 0.5, 0.5108], ["C", 0.3333, 0.8333, 0.5108], ["C", 0.1667, 1.0, 0.5108], ["C", 0.3333, 0.3333, 0.5108], ["C", 0.5, 0.6667, 0.5108], ["C", 0.5, 0.1667, 0.5108], ["C", 0.6667, 0.5, 0.5108], ["C", 0.8333, 0.8333, 0.5108], ["C", 0.6667, 1.0, 0.5108], ["C", 0.8333, 0.3333, 0.5108], ["C", 0.0, 0.6667, 0.5108], ["C", 0.0, 0.1667, 0.5108], ["Si", 0.1667, 0.5, 0.4709], ["Si", 0.3333, 0.8333, 0.4709], ["Si", 0.1667, 1.0, 0.4709], ["Si", 0.3333, 0.3333, 0.4709], ["Si", 0.5, 0.6667, 0.4709], ["Si", 0.5, 0.1667, 0.4709], ["Si", 0.6667, 0.5, 0.4709], ["Si", 0.8333, 0.8333, 0.4709], ["Si", 0.6667, 1.0, 0.4709], ["Si", 0.8333, 0.3333, 0.4709], ["Si", 0.0, 0.6667, 0.4709], ["Si", 0.0, 0.1667, 0.4709], ["C", 0.1667, 0.6667, 0.4576], ["C", 0.3333, 0.0, 0.4576], ["C", 0.1667, 0.1667, 0.4576], ["C", 0.3333, 0.5, 0.4576], ["C", 0.5, 0.8333, 0.4576], ["C", 0.5, 0.3333, 0.4576], ["C", 0.6667, 0.6667, 0.4576], ["C", 0.8333, 0.0, 0.4576], ["C", 0.6667, 0.1667, 0.4576], ["C", 0.8333, 0.5, 0.4576], ["C", 0.0, 0.8333, 0.4576], ["C", 0.0, 0.3333, 0.4576], ["Si", 0.1667, 0.6667, 0.4179], ["Si", 0.3333, 0.0, 0.4179], ["Si", 0.1667, 0.1667, 0.4179], ["Si", 0.3333, 0.5, 0.4179], ["Si", 0.5, 0.8333, 0.4179], ["Si", 0.5, 0.3333, 0.4179], ["Si", 0.6667, 0.6667, 0.4179], ["Si", 0.8333, 0.0, 0.4179], ["Si", 0.6667, 0.1667, 0.4179], ["Si", 0.8333, 0.5, 0.4179], ["Si", 0.0, 0.8333, 0.4179], ["Si", 0.0, 0.3333, 0.4179], ["C", 1.0, 0.5, 0.4048], ["C", 0.1667, 0.8333, 0.4048], ["C", 0.0, 0.0, 0.4048], ["C", 0.1667, 0.3333, 0.4048], ["C", 0.3333, 0.6667, 0.4048], ["C", 0.3333, 0.1667, 0.4048], ["C", 0.5, 0.5, 0.4048], ["C", 0.6667, 0.8333, 0.4048], ["C", 0.5, 1.0, 0.4048], ["C", 0.6667, 0.3333, 0.4048], ["C", 0.8333, 0.6667, 0.4048], ["C", 0.8333, 0.1667, 0.4048], ["Si", 1.0, 0.5, 0.3649], ["Si", 0.1667, 0.8333, 0.3649], ["Si", 0.0, 0.0, 0.3649], ["Si", 0.1667, 0.3333, 0.3649], ["Si", 0.3333, 0.6667, 0.3649], ["Si", 0.3333, 0.1667, 0.3649], ["Si", 0.5, 0.5, 0.3649], ["Si", 0.6667, 0.8333, 0.3649], ["Si", 0.5, 1.0, 0.3649], ["Si", 0.6667, 0.3333, 0.3649], ["Si", 0.8333, 0.6667, 0.3649], ["Si", 0.8333, 0.1667, 0.3649], ["C", 0.1667, 0.6667, 0.3516], ["C", 0.3333, 0.0, 0.3516], ["C", 0.1667, 0.1667, 0.3516], ["C", 0.3333, 0.5, 0.3516], ["C", 0.5, 0.8333, 0.3516], ["C", 0.5, 0.3333, 0.3516], ["C", 0.6667, 0.6667, 0.3516], ["C", 0.8333, 0.0, 0.3516], ["C", 0.6667, 0.1667, 0.3516], ["C", 0.8333, 0.5, 0.3516], ["C", 0.0, 0.8333, 0.3516], ["C", 0.0, 0.3333, 0.3516], ["H", 0.1667, 0.6667, 0.3291], ["H", 0.3333, 0.0, 0.3291], ["H", 0.1667, 0.1667, 0.3291], ["H", 0.3333, 0.5, 0.3291], ["H", 0.5, 0.8333, 0.3291], ["H", 0.5, 0.3333, 0.3291], ["H", 0.6667, 0.6667, 0.3291], ["H", 0.8333, 0.0, 0.3291], ["H", 0.6667, 0.1667, 0.3291], ["H", 0.8333, 0.5, 0.3291], ["H", 0.0, 0.8333, 0.3291], ["H", 0.0, 0.3333, 0.3291], ["Si", 0.993, 0.499, 0.9995], ["Si", 0.1711, 0.8376, 0.9998], ["Si", 0.0032, 0.0003, 0.0004], ["Si", 0.173, 0.3385, 0.9982], ["Si", 0.3323, 0.6626, 0.0005], ["Si", 0.3429, 0.1738, 0.9995], ["Si", 0.5055, 0.4993, 0.0008], ["Si", 0.6691, 0.8338, 0.0], ["Si", 0.496, 0.993, 0.9994], ["Si", 0.6655, 0.3305, 0.0026], ["Si", 0.8348, 0.6668, 0.0012], ["Si", 0.8351, 0.1653, 0.9994], ["C", 0.1656, 0.6663, 0.0122], ["C", 0.3361, 0.0026, 0.0132], ["C", 0.1704, 0.1696, 0.0115], ["C", 0.3367, 0.4996, 0.0133], ["C", 0.5002, 0.8301, 0.0128], ["C", 0.5027, 0.3348, 0.0153], ["C", 0.6689, 0.669, 0.0134], ["C", 0.8358, 0.0003, 0.0135], ["C", 0.6665, 0.1612, 0.0124], ["C", 0.832, 0.4994, 0.0147], ["C", 0.0036, 0.8347, 0.0131], ["C", 0.0023, 0.3345, 0.0115], ["Si", 0.166, 0.6665, 0.0525], ["Si", 0.334, 0.0008, 0.0528], ["Si", 0.1675, 0.1676, 0.0522], ["Si", 0.3338, 0.4995, 0.0529], ["Si", 0.5001, 0.8325, 0.0528], ["Si", 0.5001, 0.3335, 0.0538], ["Si", 0.6668, 0.667, 0.053], ["Si", 0.8336, 1.0, 0.053], ["Si", 0.6663, 0.1648, 0.0527], ["Si", 0.8331, 0.5001, 0.0536], ["Si", 0.001, 0.8337, 0.0529], ["Si", 0.0005, 0.3334, 0.0522], ["C", 0.1667, 0.5, 0.0661], ["C", 0.3333, 0.8333, 0.0661], ["C", 0.1667, 1.0, 0.0661], ["C", 0.3333, 0.3333, 0.0661], ["C", 0.5, 0.6667, 0.0661], ["C", 0.5, 0.1667, 0.0661], ["C", 0.6667, 0.5, 0.0661], ["C", 0.8333, 0.8333, 0.0661], ["C", 0.6667, 1.0, 0.0661], ["C", 0.8333, 0.3333, 0.0661], ["C", 0.0, 0.6667, 0.0661], ["C", 0.0, 0.1667, 0.0661], ["Si", 0.1667, 0.5, 0.106], ["Si", 0.3333, 0.8333, 0.106], ["Si", 0.1667, 1.0, 0.106], ["Si", 0.3333, 0.3333, 0.106], ["Si", 0.5, 0.6667, 0.106], ["Si", 0.5, 0.1667, 0.106], ["Si", 0.6667, 0.5, 0.106], ["Si", 0.8333, 0.8333, 0.106], ["Si", 0.6667, 1.0, 0.106], ["Si", 0.8333, 0.3333, 0.106], ["Si", 0.0, 0.6667, 0.106], ["Si", 0.0, 0.1667, 0.106], ["C", 0.1667, 0.6667, 0.1193], ["C", 0.3333, 0.0, 0.1193], ["C", 0.1667, 0.1667, 0.1193], ["C", 0.3333, 0.5, 0.1193], ["C", 0.5, 0.8333, 0.1193], ["C", 0.5, 0.3333, 0.1193], ["C", 0.6667, 0.6667, 0.1193], ["C", 0.8333, 0.0, 0.1193], ["C", 0.6667, 0.1667, 0.1193], ["C", 0.8333, 0.5, 0.1193], ["C", 0.0, 0.8333, 0.1193], ["C", 0.0, 0.3333, 0.1193], ["Si", 0.1667, 0.6667, 0.159], ["Si", 0.3333, 0.0, 0.159], ["Si", 0.1667, 0.1667, 0.159], ["Si", 0.3333, 0.5, 0.159], ["Si", 0.5, 0.8333, 0.159], ["Si", 0.5, 0.3333, 0.159], ["Si", 0.6667, 0.6667, 0.159], ["Si", 0.8333, 0.0, 0.159], ["Si", 0.6667, 0.1667, 0.159], ["Si", 0.8333, 0.5, 0.159], ["Si", 0.0, 0.8333, 0.159], ["Si", 0.0, 0.3333, 0.159], ["C", 1.0, 0.5, 0.1722], ["C", 0.1667, 0.8333, 0.1722], ["C", 0.0, 0.0, 0.1722], ["C", 0.1667, 0.3333, 0.1722], ["C", 0.3333, 0.6667, 0.1722], ["C", 0.3333, 0.1667, 0.1722], ["C", 0.5, 0.5, 0.1722], ["C", 0.6667, 0.8333, 0.1722], ["C", 0.5, 1.0, 0.1722], ["C", 0.6667, 0.3333, 0.1722], ["C", 0.8333, 0.6667, 0.1722], ["C", 0.8333, 0.1667, 0.1722], ["Si", 1.0, 0.5, 0.212], ["Si", 0.1667, 0.8333, 0.212], ["Si", 0.0, 0.0, 0.212], ["Si", 0.1667, 0.3333, 0.212], ["Si", 0.3333, 0.6667, 0.212], ["Si", 0.3333, 0.1667, 0.212], ["Si", 0.5, 0.5, 0.212], ["Si", 0.6667, 0.8333, 0.212], ["Si", 0.5, 1.0, 0.212], ["Si", 0.6667, 0.3333, 0.212], ["Si", 0.8333, 0.6667, 0.212], ["Si", 0.8333, 0.1667, 0.212], ["C", 0.1667, 0.6667, 0.2253], ["C", 0.3333, 0.0, 0.2253], ["C", 0.1667, 0.1667, 0.2253], ["C", 0.3333, 0.5, 0.2253], ["C", 0.5, 0.8333, 0.2253], ["C", 0.5, 0.3333, 0.2253], ["C", 0.6667, 0.6667, 0.2253], ["C", 0.8333, 0.0, 0.2253], ["C", 0.6667, 0.1667, 0.2253], ["C", 0.8333, 0.5, 0.2253], ["C", 0.0, 0.8333, 0.2253], ["C", 0.0, 0.3333, 0.2253], ["H", 0.1667, 0.6667, 0.2478], ["H", 0.3333, 0.0, 0.2478], ["H", 0.1667, 0.1667, 0.2478], ["H", 0.3333, 0.5, 0.2478], ["H", 0.5, 0.8333, 0.2478], ["H", 0.5, 0.3333, 0.2478], ["H", 0.6667, 0.6667, 0.2478], ["H", 0.8333, 0.0, 0.2478], ["H", 0.6667, 0.1667, 0.2478], ["H", 0.8333, 0.5, 0.2478], ["H", 0.0, 0.8333, 0.2478], ["H", 0.0, 0.3333, 0.2478], ["O", 0.3587, 0.7678, 0.7437], ["Si", 0.9549, 0.9745, 0.6449], ["Si", 0.4302, 0.0615, 0.8485], ["O", 0.8329, 0.3626, 0.7757], ["Si", 0.6354, 0.8744, 0.6457], ["O", 0.1783, 0.8495, 0.61], ["O", 0.1203, 0.2673, 0.7117], ["O", 0.0182, 0.9638, 0.8616], ["O", 0.2971, 0.0326, 0.8264], ["O", 0.15, 0.3407, 0.7997], ["O", 0.158, 0.3298, 0.6103], ["Ge", 0.1333, 0.8259, 0.6734], ["O", 0.6599, 0.3267, 0.9686], ["O", 0.2107, 0.4949, 0.8486], ["Si", 0.5343, 0.4029, 0.7339], ["Ge", 0.7604, 0.1607, 0.8456], ["Ge", 0.0144, 0.2928, 0.7359], ["O", 0.5724, 0.0652, 0.76], ["O", 0.4584, 0.5054, 0.8212], ["Si", 0.0888, 0.8871, 0.738], ["O", 0.2375, 0.9269, 0.7559], ["O", 0.6828, 0.8486, 0.9648], ["O", 0.3596, 0.301, 0.7422], ["O", 0.4014, 0.5548, 0.9229], ["O", 0.6787, 0.7212, 0.7888], ["Ge", 0.4574, 0.3596, 0.6733], ["O", 0.0081, 0.5241, 0.6105], ["O", 0.3218, 0.6476, 0.9659], ["O", 0.1721, 0.0865, 0.9111], ["O", 0.047, 0.0407, 0.8065], ["O", 0.1397, 0.5007, 0.9224], ["Si", 0.535, 0.8524, 0.8561], ["O", 0.6059, 0.5036, 0.654], ["Ge", 0.9941, 0.168, 0.7972], ["O", 0.837, 0.1492, 0.9643], ["O", 0.4861, 0.7314, 0.8805], ["O", 0.8778, 0.02, 0.9141], ["O", 0.6984, 0.4554, 0.9253], ["O", 0.0295, 0.8926, 0.66], ["O", 0.4318, 0.3101, 0.9158], ["Ge", 0.8413, 0.997, 0.9515], ["O", 0.2784, 0.7789, 0.9202], ["Si", 0.3211, 0.9906, 0.6218], ["Ge", 0.0364, 0.468, 0.8547], ["Ge", 0.5348, 0.3579, 0.9479], ["O", 0.606, 0.9992, 0.66], ["O", 0.1342, 0.6757, 0.6598], ["O", 0.9927, 0.9975, 0.9655], ["O", 0.1002, 0.804, 0.7092], ["Si", 0.0239, 0.2642, 0.6326], ["O", 0.8389, 0.6681, 0.9671], ["O", 0.4969, 0.5112, 0.6089], ["O", 0.9763, 0.9722, 0.6112], ["Si", 0.0124, 0.5256, 0.6446], ["O", 0.5332, 0.4659, 0.7037], ["O", 0.6502, 0.867, 0.6114], ["O", 0.3138, 0.9634, 0.6567], ["Ge", 0.4129, 0.5621, 0.6348], ["O", 0.3338, 0.4133, 0.6574], ["O", 0.9637, 0.4916, 0.9656], ["O", 0.3776, 0.6186, 0.7849], ["O", 0.1158, 0.044, 0.7295], ["Ge", 0.5003, 0.0669, 0.6745], ["O", 0.701, 0.7254, 0.9096], ["Ge", 0.2414, 0.6194, 0.7644], ["Si", 0.52, 0.6612, 0.804], ["O", 0.6033, 0.297, 0.7332], ["O", 0.194, 0.3651, 0.9633], ["O", 0.6924, 0.9941, 0.8632], ["O", 0.3856, 0.0431, 0.9244], ["O", 0.8454, 0.6033, 0.7924], ["O", 0.5452, 0.2408, 0.6659], ["O", 0.467, 0.9944, 0.6109], ["Si", 0.1262, 0.6372, 0.9107], ["O", 0.3261, 0.6348, 0.6123], ["O", 0.5429, 0.7859, 0.8261], ["O", 0.4302, 0.9915, 0.7069], ["O", 0.2343, 0.2473, 0.8478], ["O", 0.0926, 0.6144, 0.8769], ["O", 0.1401, 0.4743, 0.7425], ["Si", 0.7775, 0.6696, 0.7706], ["O", 0.9253, 0.7895, 0.7525], ["O", 0.0288, 0.1447, 0.6525], ["O", 0.1884, 0.8545, 0.9651], ["O", 0.3244, 0.1378, 0.6115], ["Ge", 0.1591, 0.0693, 0.8356], ["O", 0.8389, 0.1434, 0.8144], ["Si", 0.3285, 0.9044, 0.9447], ["O", 0.3729, 0.1999, 0.966], ["Ge", 0.4042, 0.9489, 0.7429], ["O", 0.4162, 0.9054, 0.8545], ["O", 0.6001, 0.1707, 0.8388], ["O", 0.508, 0.7176, 0.6557], ["Ge", 0.8558, 0.5457, 0.9451], ["O", 0.3073, 0.1996, 0.6898], ["Ge", 0.0066, 0.0027, 0.8963], ["Si", 0.3468, 0.1449, 0.9067], ["O", 0.4688, 0.9565, 0.9652], ["O", 0.3838, 0.1264, 0.8745], ["O", 0.8601, 0.5016, 0.656], ["Ge", 0.2721, 0.402, 0.8281], ["O", 0.9928, 0.6551, 0.9213], ["O", 0.6482, 0.5407, 0.7526], ["O", 0.8413, 0.2564, 0.7245], ["O", 0.8185, 0.6511, 0.6115], ["Ge", 0.7291, 0.494, 0.633], ["Si", 0.2299, 0.2067, 0.7185], ["Si", 0.2635, 0.5119, 0.9441], ["O", 0.9025, 0.2925, 0.8665], ["Ge", 0.7132, 0.2433, 0.7497], ["O", 0.791, 0.9006, 0.6564], ["Si", 0.9316, 0.5145, 0.7932], ["Si", 0.54, 0.6709, 0.9061], ["O", 0.099, 0.6209, 0.7829], ["O", 0.0366, 0.3922, 0.6528], ["O", 0.9548, 0.1557, 0.7618], ["O", 0.8746, 0.1896, 0.6129], ["O", 0.5158, 0.4931, 0.9666], ["O", 0.9404, 0.4746, 0.8256], ["O", 0.6704, 0.342, 0.6111]]}, "definitions": "The barrier for holes is the channel's valence edge less the insulator's, and that for electrons is the insulator's conduction edge less the channel's. By our own rule, the glass's valence edge passes over one filled level for every 20 anions, which in oxides usually puts it 0.2 to 0.7 eV under the highest, and with nitrogen can put it further. Its conduction edge passes over up to as many empty levels that are spread over fewer than ten atoms.", "run_times": ["r²SCAN and HSE06 on the channel's crystal (8 atoms): 8 s on 16 vCPUs (Intel Xeon).", "melt, quench and vibrations of the glass with PET-MAD, 6 runs (114 atoms): 1,034 to 2,218 s each on 4 vCPUs (AMD EPYC, Intel Xeon).", "r²SCAN relaxation of the glass in the DFT code, 6 runs (114 atoms): 96 to 491 s each on 16 vCPUs (AMD EPYC).", "levels of the glass in the DFT code, once with HSE06 and twice with dielectric-dependent PBE0, 6 runs (114 atoms): 272 to 315 s each on 16 vCPUs (AMD EPYC).", "melt and quench of the insulator on the channel with PET-MAD, 10 runs (288 atoms): 1,221 to 1,894 s each on 16 vCPUs (AMD EPYC, Intel Xeon).", "r²SCAN relaxation of the stack in the DFT code, 10 runs (384 atoms): 221 to 1,138 s each on 16 vCPUs (AMD EPYC, Intel Xeon)."]}